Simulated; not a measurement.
{"formula": "ZnSeO4", "space_group": "Cmcm", "property": "lattice thermal conductivity", "of": {"temperature_K": 600}, "method": {"name": "the phonons' Boltzmann equation with three-phonon, four-phonon and isotope scattering, and wave-like tunnelling between branches, on forces from r²SCAN", "program": "The DFT code, phono3py 4.13 and FourPhonon 1.3, with our own scripts for the force constants", "known_error": "In our test of r²SCAN near 300 K on 7 crystals with such strongly damped phonons, it was typically a factor of 1.4 from the measured value, and mostly too low."}, "notes": ["The crystal is taken as perfectly ordered, and any mixing of its elements on one kind of site, as in a solid solution, would usually lower the conductivity, and greatly if their masses differ widely.", "The conductivity is a mean over directions, for the perfect lattice as it is at 0 K, whether or not that survives to this temperature.", "The force constants were fitted to the forces in 118 randomly displaced supercells, with Born charges found by perturbation theory with r²SCAN.", "The strongest bonds set the cubic forces' share, which says little of a loosely held atom.", "The carriers' medians are weighted by the heat that each mode carries, and that of the free path needn't be the product of the other two. These medians follow whichever modes still carry the heat, so more scattering can raise them.", "Branches are counted from the lowest at each wavevector.", "The phonons' mesh has 630 wavevectors, and a listed mode's share of the heat is that of all its equivalent wavevectors together. The modes nearest Γ also stand for the longer waves that the mesh misses, so their shares, and those of the lowest frequencies, depend on the mesh. The four-phonon rates are sampled at random, so the lifetime and share of a mode that is scattered mostly that way can be far off.", "Tunnelling between branches is in the conductivity, and is left out of the shares of the heat and of the medians.", "An element's sites are numbered in the order in which the structure lists them.", "Wavevectors q are in the reciprocal axes of the conventional cell.", "The remaining notes are on the crystal's structure and ground state.", "The gap in r²SCAN is typically 20 to 30% too narrow, by our tests."], "caution": "Some of these results are doubtful; see the notes after them.", "structure": {"cell": {"a": 5.482, "b": 8.143, "c": 6.526}, "sites": [["Zn", "4a", 0, 0, 0], ["Se", "4c", 0, 0.3509, 0.25], ["O", "8f", 0, 0.2437, 0.0391], ["O", "8g", 0.2456, 0.4723, 0.25]], "relaxed_in": "r²SCAN", "starting_structure": "a calculated one from the Open Quantum Materials Database"}, "values": {"conductivity_W_per_m_K": 1.8, "conductivity_by_axis_W_per_m_K": {"a": 2.2, "b": 1.7, "c": 1.6}, "isotopically_pure_conductivity_W_per_m_K": 1.8, "conductivity_in_100_nm_grains_W_per_m_K": 1.7, "conductivity_by_axis_within_one_100_nm_grain_W_per_m_K": {"a": 2.0, "b": 1.5, "c": 1.4}, "frequency_below_which_heat_is_carried_in_100_nm_grains_cm-1": {"50%": 75, "90%": 264}, "percent_of_heat_by_the_lowest_three_branches_in_100_nm_grains": 63, "lattice_thermal_diffusivity_mm2_per_s": 0.59, "isochoric_heat_capacity_MJ_per_m3_K": 3.1, "heat_carriers": {"median_free_path_nm": 5.5, "median_speed_km_per_s": 2.5, "median_lifetime_ps": 1.9, "percent_of_heat_capacity_that_carries_half_the_heat": 1.2}, "frequency_below_which_heat_is_carried_cm-1": {"50%": 67, "90%": 237}, "percent_of_heat_by_frequency_cm-1": {"0 to 50": 34, "50 to 100": 35, "100 to 150": 12, "150 to 200": 6, "200 to 250": 4, "250 to 300": 1, "300 to 350": 1, "350 to 400": 2, "400 to 450": 1, "450 to 500": 1, "over 500": 4}, "percent_of_heat_by_branch": {"1": 24, "2": 23, "3": 21, "4": 6, "5": 2, "6": 2, "7 to 36": 23}, "modes_that_carry_the_most_heat": [{"branch": 3, "at": "q = (0, 1/5, 0)", "equivalent_wavevectors": 2, "frequency_cm-1": 39, "speed_km_per_s": 4.7, "lifetime_ps": 16, "percent_of_heat": 4.8}, {"branch": 1, "at": "q = (1/9, 0, 1/7)", "equivalent_wavevectors": 4, "frequency_cm-1": 29, "speed_km_per_s": 2.8, "lifetime_ps": 25, "percent_of_heat": 3.8}, {"branch": 3, "at": "q = (1/9, 1/5, 0)", "equivalent_wavevectors": 4, "frequency_cm-1": 57, "speed_km_per_s": 5.5, "lifetime_ps": 3.5, "percent_of_heat": 2.2}, {"branch": 2, "at": "q = (1/9, 1/5, 0)", "equivalent_wavevectors": 4, "frequency_cm-1": 31, "speed_km_per_s": 2.9, "lifetime_ps": 11, "percent_of_heat": 1.9}, {"branch": 2, "at": "q = (1/9, 1/5, 1/7)", "equivalent_wavevectors": 8, "frequency_cm-1": 39, "speed_km_per_s": 2.9, "lifetime_ps": 6.0, "percent_of_heat": 1.9}, {"branch": 1, "at": "q = (1/9, 0, 0)", "equivalent_wavevectors": 2, "frequency_cm-1": 19, "speed_km_per_s": 2.8, "lifetime_ps": 20, "percent_of_heat": 1.6}, {"branch": 1, "at": "q = (0, 1/5, 1/7)", "equivalent_wavevectors": 4, "frequency_cm-1": 27, "speed_km_per_s": 2.5, "lifetime_ps": 12, "percent_of_heat": 1.6}, {"branch": 3, "at": "q = (1/9, 0, 0)", "equivalent_wavevectors": 2, "frequency_cm-1": 43, "speed_km_per_s": 6.2, "lifetime_ps": 3.7, "percent_of_heat": 1.5}], "heat_capacity_weighted_anharmonic_linewidth_percent_of_frequency": 7.3, "cubic_forces_at_classical_thermal_displacements_percent_of_harmonic": 21, "four_phonon_percent_of_heat_carrying_phonons_scattering": 19, "tunnelling_percent_of_conductivity": 24}, "ground_state": {"method": "r²SCAN", "program": "dft", "energy_above_hull_meV_per_atom": 0, "magnetic_order": "none"}, "notes_on_the_results": {"notes": ["The conductivity would be 22% higher without four-phonon scattering, and unchanged in the relaxation-time approximation.", "Our own correction for the longest sound waves, which phono3py's mesh samples poorly, gives 10% of the conductivity.", "The grains' walls are taken to scatter every phonon. The conductivity in grains includes 0.45 W/(m K) of tunnelling, which was calculated again with the walls' scattering added to the modes' widths. The values by axis within one grain include tunnelling.", "Tunnelling isn't calculated again for the mean values without four-phonon scattering and with one isotope of each element, but is held at 0.45 W/(m K).", "By the fitted force constants, the lowest optical mode at Γ is 91 cm⁻¹, moving the atoms mostly along a, with 97% of its kinetic energy on Zn; and the lowest mode of the waves that double the cell, at q = (0, 0, 1/2), is 64 cm⁻¹, moving the atoms mostly along a, with 57% of its kinetic energy on Zn, 25% on Se and 18% on O (13% on O2). A mode can be low because its atoms are heavy, so these shares needn't show which atom is held most loosely.", "At 600 K its phonons are strongly damped. Heat then also shifts their frequencies, which is left out, and can change the value by a third or more.", "A separate calculation of its harmonic spectrum, by frozen waves, found no imaginary mode at its own wavevectors."]}, "run_times": {"this_property": ["Drawing of randomly displaced supercells: 3 s on 4 vCPUs (AMD EPYC).", "r²SCAN single point, 110 runs: from 10 s (36 atoms, 6 k-points) to 29 s (36 atoms, 18 k-points) on 4 vCPUs (AMD EPYC), summing to 36 min.", "r²SCAN single point, 12 runs: from 8 s (48 atoms, 12 k-points) to 14 s (60 atoms, 12 k-points) on 16 vCPUs (AMD EPYC), summing to 1.9 min.", "r²SCAN DFPT permittivity and Born charges with their ground state (12 atoms, 60 k-points, further k-points of its own for the field's response): 11 s on 16 vCPUs (AMD EPYC).", "phono3py and FourPhonon, phonon Boltzmann transport with three-phonon scattering and randomly sampled four-phonon processes, after a fit of force constants to given forces (12 atoms, 630 three-phonon q-points): 4.7 min on 16 vCPUs (AMD EPYC).", "Together these used 4.2 vCPU-hours."]}}